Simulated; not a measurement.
{"formula": "SrZrF6", "space_group": "Cmme", "property": "point defect", "of": {"defect": "F vacancy", "site": ["F", "16o", 0.1888, 0.1281, 0.7385]}, "method": {"name": "DD-RSH-CAM supercell at one k-point, with the atoms held where r²SCAN left them after a search in PBEsol, and corrected for its size", "program": "VASP 6.6.1, with our DFT code for the band gap and the permittivities, and pydefect 0.10.1 for the correction", "known_error": "Seven anion vacancies' levels were 0.2 eV from measured ones on average."}, "notes": ["VASP then ran DD-RSH-CAM on four of the defect's structures and on the perfect cell, with the atoms held. Those are the states that were stable in r²SCAN or might become so, and the hybrid hasn't tested any other charge. The valence-band top is the perfect cell's highest level, moved by r²SCAN's step from its k-point to the true top, and the gap of 12.6 eV is DD-RSH-CAM's by our DFT code. DD-RSH-CAM's share of exact exchange falls from 100% at short range to 42% at long range, which is the inverse of the crystal's electronic permittivity, and is half way between at 0.3 Å. Where a band edge is made of d levels whose shell isn't full, DD-RSH-CAM's gap can be far too wide: by 1 to 3 eV in the monoxides from MnO to NiO (Liu et al., 2020, J. Phys.: Condens. Matter 32, 015502). In our tests it is 0.7 eV too wide in TiO₂, whose shell is empty, and in LiCoO₂, whose cobalt has no moment, it is 6.5 eV where HSE06 gives 4.2.", "The remaining notes are on the crystal's structure and ground state.", "The gap of a halide in r²SCAN is typically 25 to 35% too narrow, by our tests."], "caution": "Some of these results are doubtful; see the notes after them.", "values": {"host_band_gap_eV": 12.58, "stable_charges": [1, 0, -1], "transition_levels": [{"charges": "+1/0", "above_valence_band_eV": 10.06, "below_conduction_band_eV": 2.53}, {"charges": "0/-1", "above_valence_band_eV": 10.59, "below_conduction_band_eV": 1.99}]}, "structure": {"cell": {"a": 7.55, "b": 10.946, "c": 5.332}, "sites": [["Sr", "4g", 0, 0.25, 0.4531], ["Zr", "4a", 0.25, 0, 0], ["F", "8m", 0, 0.0764, 0.1543], ["F", "16o", 0.1888, 0.1281, 0.7385]], "relaxed_in": "r²SCAN", "starting_structure": "a calculated one from the Materials Project"}, "ground_state": {"method": "r²SCAN", "program": "our DFT code", "energy_above_hull_meV_per_atom": 0, "magnetic_order": "none"}, "notes_on_the_results": {"notes": ["Charges from +1 to −1 were calculated, in a supercell of 96 atoms whose images lie 10.7 Å apart. There, at one mean-value k-point, away from Γ, VASP relaxed ten defect structures with PBEsol, and then, with r²SCAN, the best at each charge that the defect held. A relaxation stops, often at its first step in the second functional, once it is predicted to gain under 4 meV more in the first or 8 meV in the second, and that gain is counted. One that runs out of steps may have up to 50 meV left. The size correction (after Kumagai and Oba) uses a static permittivity of 8.4 to 14.4 by axis. Of two sites it is on the one that is lowest at a charge of +1, by 0.02 eV in PBEsol. Its other charges were started only there, and on another site its levels may differ.", "As the Fermi level rises through the gap, the defect's charge goes from +1 to 0, then −1. (+1/0) lies 10.06 eV above the valence-band top and 2.53 eV below the conduction-band bottom. (0/−1) lies 10.59 eV above the valence-band top and 1.99 eV below the conduction-band bottom.", "Counting from the valence-band top, the study from r²SCAN's energies, in HSE06's gap of 8.7 eV, has (+1/0) at 6.30 eV; (0/−1) unsettled at 8.36 eV. That puts (+1/0) 2.42 eV below HSE06's conduction-band bottom. That study's energy at a charge of 0 isn't plain r²SCAN's, whose self-interaction tends to spread a carrier. The trapped electron's energy is taken from its orbital, as calculated in the same structure without that carrier.", "At a charge of +1, one F atom nearby moves 1.9 Å, into the empty site (so that the vacancy is then on that atom's site), and then has 1 Zr at 2.02 Å and 1 Sr at 2.56 Å. At a charge of 0, with one unpaired electron and 93% of the atoms' spin on one Zr, one F atom nearby moves 2.0 Å, into the empty site (so that the vacancy is then on that atom's site), and then has 1 Zr at 2.03 Å and 1 Sr at 2.59 Å. At a charge of −1, one F atom nearby moves 2.3 Å, into the empty site (so that the vacancy is then on that atom's site), and then has 1 Zr at 2.10 Å and 2 Sr at 2.47 to 2.56 Å.", "With self-interaction taken out, the study in r²SCAN traps an electron 2.42 eV from the conduction-band bottom, at a charge of 0. Methods can differ by half an eV or more on such a carrier, even on one structure.", "At a charge of +1, 0 and −1 the vacancy has moved from the site that is named to a neighbouring one, which may be of another kind. Only the nearest neighbours are listed, so longer bonds may be left out.", "In the study in r²SCAN, the last electron at a charge of −1 is bound hardly more deeply, if at all, than one that traps itself in the perfect crystal, which gains 1.41 eV with its self-interaction avoided. So it may belong or pass to the host, and that charge may not be stable."]}, "run_times": {"this_property": ["Our DFT code, r²SCAN DFPT permittivity and Born charges with their ground state (16 atoms, 54 k-points, further k-points of its own for the field's response): 13 s on 16 vCPUs (AMD EPYC).", "Our DFT code, RPA@r²SCAN dielectric matrix at one q-point with its ground state (16 atoms, 2 k-points, 919 empty bands, 150 eV screening cutoff): 16 s on 16 vCPUs (AMD EPYC).", "Our DFT code, DD-RSH-CAM single point (16 atoms, 36 k-points): 27 s on 16 vCPUs (AMD EPYC).", "Our DFT code, DD-RSH-CAM's screened stand-in single point with band energies (16 atoms, 36 k-points, bands at 1 k-point): 27 s on 16 vCPUs (AMD EPYC).", "Our DFT code, r²SCAN single point (16 atoms, 54 k-points): 13 s on 4 vCPUs (Intel Xeon).", "Our DFT code, HSE06 single point with band energies (16 atoms, 36 k-points, bands at 1 k-point): 53 s on 16 vCPUs (Intel Xeon).", "Our DFT code, r²SCAN single point with band energies (16 atoms, 90 k-points, bands at 4 k-points): 15 s on 4 vCPUs (Intel Xeon).", "Our DFT code, r²SCAN DFPT Γ-point phonons, permittivity and Born charges with their ground state (16 atoms, 54 k-points, further k-points of its own for the field's response): 24 s on 16 vCPUs (AMD EPYC).", "pydefect, finite-size charge corrections, 15 runs: 2 to 3 s each on 4 vCPUs, summing to 36 s.", "Its runs, timed or not, include those on the perfect crystal, and the semilocal search for the defect's structures."]}}